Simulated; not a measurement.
{"formula": "Ta2VW3", "space_group": "P4/mmm", "property": "relaxed structure and formation energy", "method": {"name": "r²SCAN", "program": "dft", "known_error": "On alloys and other crystals with few anions or none in our tests, it missed measured formation enthalpies by 0.05 eV per atom and volumes by 1.5% on average. Its competing phases and elements may have used any of our builds. Put on one zero, their energies agreed within 0.13 meV per atom in nine of ten, but about one magnetic run in fifty ended in another state."}, "notes": ["A learned potential took the relaxation's first steps, and DFT finished it. No distortion of lower symmetry was looked for, except any that an order of spins or orbitals brings, so the crystal may be unstable against one.", "The values with spin–orbit coupling rest on a further run, with no atom moved. All the others leave it out.", "The hull is built from a list of measured and predicted phases of these elements, in the same method. Most of those were relaxed by a learned potential and then loosely by DFT, which in a few left the potential's cell as it was.", "In our tests the cohesive energies of 22 transition metals missed by 0.4 eV per atom on average, and a compound carries its elements' errors in proportion.", "The states at the Fermi level are averaged over about 0.1 eV.", "A label such as W1 counts that element's sites, in the structure's order.", "The formation energy is relative to bcc Ta, bcc V and bcc W.", "Our list of phases has no other structure of this formula, so none was compared."], "values": {"formation_energy_eV_per_atom": -0.066, "energy_above_hull_meV_per_atom": 70, "cohesive_energy_eV_per_atom": 7.48, "band_gap_eV": 0.0, "states_at_fermi_level_per_eV_per_atom": 0.79, "unenhanced_sommerfeld_coefficient_mJ_per_K2_per_mol_of_atoms": 1.87, "density_g_per_cm3": 16.64, "volume_Å3_per_atom": 16.04, "magnetic_order": "none", "formation_energy_with_spin_orbit_eV_per_atom": -0.061, "band_gap_with_spin_orbit_eV": 0.0, "states_at_fermi_level_with_spin_orbit_per_eV_per_atom": 0.82, "dimensions_of_bonding": 3, "is_polar": false, "nearest_neighbours_Å": {"V–W": 2.7, "Ta–W": 2.77}, "neighbours": {"Ta": "8 W (4 at 2.77 and 4 at 2.79 Å), 1 V at 3.14 Å and 5 Ta (4 at 3.18 and 1 at 3.25 Å)", "V": "8 W at 2.70 Å, 2 Ta at 3.14 Å and 4 V at 3.18 Å", "W1": "8 Ta at 2.77 Å and 6 W (4 at 3.18 and 2 at 3.27 Å)", "W2": "4 V at 2.70 Å, 4 Ta at 2.79 Å and 6 W (1 at 2.99, 4 at 3.18 and 1 at 3.27 Å)"}, "lowest_mixture_of_other_formulas": [{"formula": "TaW2", "space_group": "I4/mmm", "share_of_atoms": 0.667, "formation_energy_eV_per_atom": -0.119, "structure_is_from": "OQMD"}, {"formula": "Ta2V3W", "space_group": "R-3m", "share_of_atoms": 0.333, "formation_energy_eV_per_atom": -0.171, "structure_is_from": "Alexandria"}], "energy_above_that_mixture_meV_per_atom": 70}, "structure": {"cell": {"a": 3.178, "c": 9.532}, "sites": [["Ta", "2g", 0, 0, 0.3295], ["V", "1a", 0, 0, 0], ["W", "1d", 0.5, 0.5, 0.5], ["W", "2h", 0.5, 0.5, 0.1566]], "relaxed_in": "r²SCAN", "before_relaxation": {"source": "a calculated one from the Alexandria database", "space_group": "P4/mmm", "cell": {"a": 3.197, "c": 9.574}, "sites": [["Ta", "2g", 0, 0, 0.3294], ["V", "1a", 0, 0, 0], ["W", "1d", 0.5, 0.5, 0.5], ["W", "2h", 0.5, 0.5, 0.1567]]}}, "notes_on_the_results": {"notes": ["No lower state came from starting with parallel or opposed spins."]}, "run_times": {"relaxation_and_ground_state": ["The learned potential PET-OMat, first guess at the structure, which DFT may not use (6 atoms): 6 s on 4 vCPUs (AMD EPYC).", "r²SCAN single point, 20 runs: from 7 s (6 atoms, 324 k-points, light settings) to 22 s (12 atoms, 200 k-points, spin-polarised, light settings) on 4 vCPUs, summing to 4.0 min.", "r²SCAN relaxation (6 atoms, 392 k-points, 5 steps): 17 s on 4 vCPUs (AMD EPYC).", "r²SCAN single point with band energies (6 atoms, 432 k-points, bands at 234 k-points): 16 s on 4 vCPUs (AMD EPYC).", "r²SCAN single point with density of states (6 atoms, 243 k-points, 1,944-point k-mesh for the density of states): 12 s on 4 vCPUs (AMD EPYC).", "r²SCAN+SOC single point with density of states (6 atoms, 243 k-points, 1,944-point k-mesh for the density of states): 16 s on 16 vCPUs (AMD EPYC).", "Together these used 24 vCPU-minutes."]}}